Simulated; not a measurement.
{"formula": "NiRu2Al3", "space_group": "P4/mmm", "property": "Bader charges", "method": {"name": "r²SCAN, with Bader's analysis of the density", "program": "our DFT code", "known_error": "In our tests on over 100 crystals, our DFT code's and VASP's mean charges of an element differed by 0.01 e in the median, and by about 0.3 e at most, in perchlorates, where our DFT code's match a calculation with all the electrons."}, "notes": ["Sites are numbered by element in the order of the structure's list, and are given only where an element's atoms differ by 0.05 e or more.", "A Bader charge is not an oxidation state: in a salt it's usually smaller, and in an alloy it also counts how the atoms share the space.", "Our own script averages the atoms' charges, and gives any maximum of the density on a bond between two like atoms of a non-metal or metalloid to those atoms.", "Electrons between the atoms, as in an electride, count as an atom's unless the density has a maximum there."], "values": {"mean_charges_e": {"Ni": -1.4, "Ru": -2.3, "Al": 2.0}, "charges_of_unlike_sites_e": {"Al1": 2.07, "Al2": 1.96}, "mean_basin_volumes_Å3": {"Ni": 16.9, "Ru": 22.0, "Al": 5.3}}, "structure": {"cell": {"a": 2.976, "c": 8.683}, "sites": [["Ni", "1a", 0, 0, 0], ["Ru", "2g", 0, 0, 0.3258], ["Al", "1d", 0.5, 0.5, 0.5], ["Al", "2h", 0.5, 0.5, 0.1643]], "relaxed_in": "r²SCAN", "starting_structure": "a calculated one from the Open Quantum Materials Database"}, "ground_state": {"method": "r²SCAN", "program": "our DFT code", "energy_above_hull_meV_per_atom": 51, "magnetic_order": "none"}, "notes_on_the_results": {"notes": ["The remaining notes are on the crystal's structure and ground state.", "The crystal lies 51 meV per atom above another structure of this formula, one from Alexandria in space group Cmmm."]}, "run_times": {"this_property": ["Our DFT code, r²SCAN single point with Bader charges (6 atoms, 1,152 k-points): 23 s on 4 vCPUs (Intel Xeon)."]}}